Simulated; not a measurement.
{"material": "amorphous SiO₂/largely crystalline HfO₂ with an oxide layer of 75% B and 25% Li", "family": "dipole layers between amorphous silica and largely crystalline hafnia", "design": {"dopant": "Li", "codopant": "B", "share": 75}, "added_cations_1e14_per_cm2": {"B": 5.44, "Li": 1.81}, "method": "Learned potentials made this structure. NEP89 quenched the two films, and PET-MAD relaxed them, and then, with every mass set to 25 u, melted the middle of the stack at 5000 K, held it at 3200 K for 4.5 ps, cooled it to 1400 K in 9 ps and then to 100 K, and relaxed it. r²SCAN at 500 eV (PAW, Γ point, dipole correction) then relaxed it for up to 12 steps, towards 0.12 eV/Å. Atoms tagged 0 stayed where the potentials put them, and those tagged 2 moved as one body. The undoped stacks' and crystalline oxides' values were calculated beforehand in the DFT code, with the same PAW files. A threshold shift is the vacuum step of a blank, which is the same stack with a layer of HfO₂, less this stack's.", "check_against_measurements": "This method missed its check: for six elements, differences between mean shifts were 0.32 V off, where 0.25 was allowed and predicting no change gives 0.44. That supports a large change's direction, and not its size. The other quantities are unchecked. No measured shift was compared for B. No measured shift was compared for Li.", "limits": "There is no silicon channel, gate metal or fixed charge, and the layer was put at the interface by hand. The potentials have no explicit long-range electrostatics. PET-MAD's energies favour large dipoles more than r²SCAN's do, so it probably exaggerates differences between layers. The slab's free faces can set its gap. The melt's height is fixed by an assumed volume for each oxide, which the added thickness mostly repeats.", "note": "This is one small glass. Its step scatters from glass to glass by 0.6 to 1.2 V, depending on the layer, so only the mean of many is a prediction. A state's shares are as the DFT code divides it among the atoms, and another division would give other shares.", "zero_of_the_shifts": "The blank only adds HfO₂ to HfO₂, which should shift nothing, yet its vacuum step lies 0.26 ± 0.05 V from that of the stack with no layer, for an unknown cause. So the zero of these shifts is unsure by about that much, and those from the blank were mostly more negative than the measured ones.", "threshold_shift_of_all_cells_V": {"mean": -0.619, "standard_error": 0.096, "cells": 128, "mean_from_the_stack_with_no_layer": -0.355}, "r2SCAN": {"vacuum_step_hafnia_less_silica_eV": -1.709, "slab_gap_eV": 4.343, "highest_filled_state_shares": {"O": 0.94, "Si": 0.01, "Hf": 0.02, "B": 0.03, "Li": 0.0}, "lowest_empty_state_shares": {"O": 0.38, "Si": 0.0, "Hf": 0.62, "B": 0.0, "Li": 0.0}, "threshold_shift_V": -0.068, "largest_force_left_eV_per_angstrom": 0.083, "dopants": {"B": {"effective_coordination_number": 3.09, "oxygen_bond_angstrom": 1.387, "share_of_its_oxygens_on_Si": 0.41, "share_of_its_oxygens_on_Hf": 0.53}, "Li": {"effective_coordination_number": 3.15, "oxygen_bond_angstrom": 2.033, "share_of_its_oxygens_on_Si": 0.43, "share_of_its_oxygens_on_Hf": 0.71}}, "Si_O_Si_bridges": 42, "oxygens_on_one_Si": 12, "O_O_bonds": 0}, "structure_from_the_learned_potentials": {"cell_angstrom": [10.5, 10.5, 29.0], "elements": "O O Si O Si Si Si O O O O Si O O O O O O O Si O Si O Si O Si Si O O Si O Si O O O O O Si O O Si O Si Si O O Si O O O O Si Si O O O Si O Si O O O O O O O O Si O Si Si O O O O O Hf O O Hf Hf Hf O O Hf O O O O O Hf O O Hf Hf Hf Hf O O O O O Hf O Hf O O O Hf O O O O O O O Hf Hf Hf Hf Hf O Hf Hf O O O O O O Hf O O Hf O O O Hf O O Hf O O O B O O O B O O O O B B O O B Li B O Li", "tags": "101011100100100101101010100100100100001110111010000001001110011101100010112121111111211222211212121111211221211222221111112121111111211112211111111111111111111111", "positions_angstrom": [[3.441, 1.485, 10.214], [4.858, 1.587, 7.814], [5.112, 7.098, 9.644], [4.294, 5.002, 6.892], [10.277, 1.246, 10.969], [4.252, 1.419, 11.595], [7.378, 2.724, 14.041], [9.667, 4.363, 6.296], [8.791, 8.791, 8.44], [9.779, 1.31, 12.547], [9.619, 6.216, 7.96], [8.195, 3.984, 6.917], [2.477, 8.742, 11.799], [8.882, 0.385, 5.345], [7.023, 5.058, 6.561], [10.145, 2.76, 10.337], [2.601, 3.229, 6.08], [3.331, 0.554, 12.604], [7.657, 2.376, 10.761], [2.325, 1.642, 6.181], [1.275, 7.49, 14.641], [7.65, 1.052, 6.191], [0.664, 2.067, 14.31], [9.894, 7.629, 8.696], [5.663, 8.738, 12.455], [5.708, 5.776, 7.149], [1.197, 8.036, 6.42], [0.956, 10.248, 13.531], [0.794, 8.129, 8.018], [0.125, 5.529, 6.866], [6.116, 8.345, 9.939], [8.999, 10.402, 8.445], [2.305, 1.253, 7.784], [3.975, 7.678, 13.671], [0.942, 1.291, 5.438], [7.701, 0.554, 7.743], [5.988, 5.991, 8.736], [3.509, 1.893, 8.691], [7.696, 10.029, 11.463], [7.743, 7.345, 11.675], [3.252, 7.364, 12.154], [0.524, 9.231, 5.568], [6.849, 8.655, 11.354], [1.971, 10.224, 12.253], [9.898, 6.557, 12.756], [8.339, 3.732, 8.514], [10.374, 6.713, 14.302], [3.242, 3.494, 8.701], [4.696, 9.592, 7.257], [5.389, 7.23, 6.487], [7.774, 2.646, 6.138], [4.857, 0.524, 6.556], [4.173, 8.086, 7.165], [8.727, 4.988, 10.788], [3.883, 7.493, 8.658], [3.593, 0.827, 5.572], [8.693, 3.498, 10.098], [7.463, 2.444, 19.13], [9.091, 6.477, 11.369], [1.544, 5.079, 7.526], [6.196, 0.616, 5.658], [5.617, 0.748, 11.108], [4.352, 6.786, 11.071], [9.974, 7.294, 10.272], [0.556, 6.672, 5.799], [9.384, 0.391, 9.917], [2.111, 6.244, 12.304], [10.387, 0.167, 5.925], [2.803, 8.039, 6.304], [2.924, 4.26, 7.296], [7.117, 1.067, 11.599], [10.269, 0.291, 7.535], [5.015, 2.596, 20.403], [8.574, 0.974, 20.845], [6.087, 4.371, 21.831], [4.527, 6.578, 16.416], [1.812, 6.117, 22.808], [4.962, 6.114, 20.575], [8.618, 2.363, 15.092], [1.548, 6.165, 19.085], [2.685, 7.54, 16.062], [4.913, 5.956, 18.421], [4.15, 4.619, 13.76], [8.488, 7.802, 20.778], [9.498, 0.868, 22.586], [5.336, 4.265, 17.269], [10.04, 2.601, 18.238], [6.086, 0.87, 21.838], [8.284, 2.618, 22.933], [3.142, 7.869, 22.769], [6.975, 6.123, 21.213], [8.141, 3.863, 13.234], [3.41, 4.749, 19.076], [1.813, 9.614, 22.812], [4.055, 7.922, 20.955], [6.976, 2.62, 21.213], [1.505, 2.599, 19.028], [8.282, 6.113, 22.928], [5.078, 1.361, 17.537], [0.656, 0.812, 19.511], [7.659, 9.777, 19.287], [0.722, 7.962, 19.53], [9.499, 4.369, 22.573], [5.83, 8.736, 14.808], [5.277, 4.954, 15.335], [3.138, 0.866, 22.759], [0.061, 2.611, 21.87], [10.359, 5.228, 14.933], [6.976, 9.62, 21.216], [8.488, 4.364, 20.776], [2.509, 6.189, 20.979], [8.281, 9.614, 22.939], [0.06, 6.116, 21.872], [0.06, 9.614, 21.881], [6.085, 7.87, 21.84], [0.773, 4.364, 23.646], [4.064, 4.306, 20.99], [4.104, 0.829, 20.939], [7.413, 7.702, 15.457], [6.678, 2.711, 17.238], [10.106, 3.64, 13.785], [7.508, 8.073, 17.335], [9.498, 7.869, 22.582], [8.978, 8.036, 18.77], [3.14, 4.37, 22.758], [2.175, 9.182, 16.989], [3.556, 7.537, 18.937], [2.583, 9.587, 20.892], [8.006, 4.151, 17.145], [3.279, 0.664, 18.984], [9.063, 4.388, 18.749], [5.079, 9.62, 20.364], [0.772, 0.869, 23.655], [9.116, 0.851, 18.845], [7.024, 1.411, 13.186], [9.307, 7.79, 14.94], [9.649, 0.293, 14.973], [1.811, 2.616, 22.806], [0.771, 7.863, 23.653], [6.922, 5.979, 19.153], [1.598, 9.613, 18.874], [0.693, 4.391, 19.452], [6.189, 3.067, 15.104], [2.542, 2.628, 20.876], [1.906, 4.901, 12.121], [9.766, 6.226, 18.393], [10.021, 9.641, 18.085], [4.729, 2.768, 12.372], [3.952, 3.856, 12.65], [1.847, 6.231, 17.138], [2.962, 4.102, 11.762], [0.727, 4.319, 12.34], [2.828, 2.395, 17.531], [5.18, 8.411, 13.669], [0.072, 0.89, 13.826], [6.844, 5.962, 14.878], [8.109, 0.924, 16.852], [8.836, 1.116, 15.667], [6.421, 9.915, 17.857], [3.781, 1.489, 17.931], [1.192, 0.464, 11.032], [0.236, 9.236, 15.096]]}, "structure_after_r2SCAN": {"cell_angstrom": [10.5, 10.5, 29.0], "elements": "O O Si O Si Si Si O O O O Si O O O O O O O Si O Si O Si O Si Si O O Si O Si O O O O O Si O O Si O Si Si O O Si O O O O Si Si O O O Si O Si O O O O O O O O Si O Si Si O O O O O Hf O O Hf Hf Hf O O Hf O O O O O Hf O O Hf Hf Hf Hf O O O O O Hf O Hf O O O Hf O O O O O O O Hf Hf Hf Hf Hf O Hf Hf O O O O O O Hf O O Hf O O O Hf O O Hf O O O B O O O B O O O O B B O O B Li B O Li", "tags": "101011100100100101101010100100100100001110111010000001001110011101100010112121111111211222211212121111211221211222221111112121111111211112211111111111111111111111", "positions_angstrom": [[3.468, 1.448, 10.195], [4.858, 1.587, 7.814], [5.112, 7.067, 9.631], [4.294, 5.002, 6.892], [10.362, 1.2, 10.932], [4.334, 1.291, 11.527], [7.485, 2.51, 13.928], [9.667, 4.363, 6.296], [8.791, 8.791, 8.44], [9.918, 1.246, 12.52], [9.619, 6.216, 7.96], [8.195, 3.984, 6.917], [2.508, 8.61, 11.667], [8.882, 0.385, 5.345], [7.023, 5.058, 6.561], [10.194, 2.713, 10.299], [2.601, 3.229, 6.08], [3.436, 0.377, 12.507], [7.704, 2.286, 10.696], [2.325, 1.642, 6.181], [1.331, 7.264, 14.529], [7.65, 1.052, 6.191], [0.801, 1.865, 14.337], [9.894, 7.629, 8.696], [5.69, 8.677, 12.452], [5.708, 5.776, 7.149], [1.197, 8.036, 6.42], [1.069, 10.088, 13.429], [0.794, 8.129, 8.018], [0.125, 5.529, 6.866], [6.129, 8.292, 9.936], [8.999, 10.402, 8.445], [2.305, 1.253, 7.784], [3.967, 7.567, 13.609], [0.942, 1.291, 5.438], [7.701, 0.554, 7.743], [5.988, 5.991, 8.736], [3.509, 1.893, 8.691], [7.755, 9.897, 11.384], [7.74, 7.232, 11.708], [3.261, 7.242, 12.086], [0.524, 9.231, 5.568], [6.869, 8.551, 11.348], [2.053, 10.099, 12.139], [9.959, 6.392, 12.694], [8.339, 3.732, 8.514], [10.417, 6.508, 14.242], [3.242, 3.494, 8.701], [4.696, 9.592, 7.257], [5.389, 7.23, 6.487], [7.774, 2.646, 6.138], [4.857, 0.524, 6.556], [4.173, 8.086, 7.165], [8.744, 4.915, 10.767], [3.883, 7.493, 8.658], [3.593, 0.827, 5.572], [8.731, 3.437, 10.072], [7.523, 2.066, 18.958], [9.101, 6.394, 11.345], [1.544, 5.079, 7.526], [6.196, 0.616, 5.658], [5.682, 0.642, 10.963], [4.398, 6.686, 11.047], [9.946, 7.275, 10.269], [0.556, 6.672, 5.799], [9.415, 0.363, 9.915], [2.142, 6.102, 12.2], [10.387, 0.167, 5.925], [2.803, 8.039, 6.304], [2.924, 4.26, 7.296], [7.178, 0.936, 11.474], [10.269, 0.291, 7.535], [5.064, 2.179, 20.216], [8.617, 0.57, 20.663], [6.13, 3.954, 21.648], [4.618, 6.262, 16.298], [1.856, 5.7, 22.625], [5.008, 5.699, 20.411], [8.696, 2.088, 14.979], [1.601, 5.764, 18.882], [2.784, 7.232, 15.901], [4.971, 5.575, 18.269], [4.163, 4.466, 13.694], [8.535, 7.392, 20.594], [9.541, 0.452, 22.403], [5.408, 3.914, 17.127], [10.106, 2.181, 18.04], [6.129, 0.454, 21.655], [8.327, 2.201, 22.75], [3.185, 7.452, 22.586], [7.018, 5.706, 21.03], [8.262, 3.662, 13.165], [3.464, 4.351, 18.893], [1.856, 9.198, 22.628], [4.1, 7.506, 20.786], [7.019, 2.203, 21.03], [1.572, 2.177, 18.825], [8.325, 5.696, 22.745], [5.143, 0.95, 17.369], [0.698, 0.41, 19.356], [7.71, 9.376, 19.111], [0.766, 7.557, 19.365], [9.542, 3.952, 22.39], [5.842, 8.514, 14.798], [5.377, 4.673, 15.215], [3.181, 0.45, 22.576], [0.104, 2.194, 21.687], [10.382, 5.03, 14.878], [7.019, 9.204, 21.033], [8.542, 3.954, 20.596], [2.553, 5.768, 20.799], [8.324, 9.198, 22.756], [0.103, 5.699, 21.689], [0.103, 9.198, 21.698], [6.128, 7.454, 21.657], [0.816, 3.947, 23.463], [4.1, 3.893, 20.809], [4.154, 0.415, 20.762], [7.461, 7.441, 15.314], [6.718, 2.347, 17.086], [10.216, 3.407, 13.756], [7.523, 7.664, 17.2], [9.541, 7.452, 22.399], [9.037, 7.628, 18.595], [3.183, 3.954, 22.575], [2.254, 8.848, 16.838], [3.59, 7.144, 18.79], [2.632, 9.181, 20.716], [8.071, 3.762, 16.984], [3.323, 0.273, 18.804], [9.139, 3.97, 18.576], [5.127, 9.206, 20.176], [0.815, 0.452, 23.472], [9.176, 0.446, 18.668], [7.104, 1.219, 13.066], [9.37, 7.598, 14.886], [9.772, 0.051, 14.856], [1.854, 2.199, 22.623], [0.814, 7.446, 23.47], [6.98, 5.573, 18.988], [1.644, 9.211, 18.72], [0.765, 3.972, 19.247], [6.269, 2.806, 14.964], [2.585, 2.212, 20.691], [1.987, 4.75, 12.046], [9.832, 5.82, 18.231], [10.075, 9.237, 17.908], [4.802, 2.626, 12.326], [4.011, 3.715, 12.567], [1.939, 5.895, 16.942], [3.056, 3.983, 11.648], [0.844, 4.127, 12.345], [2.891, 1.975, 17.318], [5.187, 8.284, 13.64], [0.208, 0.713, 13.794], [6.929, 5.697, 14.746], [8.161, 0.578, 16.677], [8.913, 0.833, 15.531], [6.404, 9.519, 17.719], [3.836, 1.078, 17.737], [1.262, 0.387, 10.954], [0.388, 9.025, 14.996]]}, "run_times": ["melt and quench of 2 cells with the learned potential PET-MAD, 64 runs (162 atoms): 2,270 to 5,914 s each on 4 vCPUs (AMD EPYC, Intel Xeon).", "r²SCAN relaxation, 128 runs (162 atoms): 100 to 643 s each on 16 vCPUs (AMD EPYC, Intel Xeon).", "HSE06 single point, 4 runs (162 atoms): 391 to 588 s each on 16 vCPUs (AMD EPYC)."]}